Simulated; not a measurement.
{"material": "Ca₅Au₃ on InAlAs₂(001)", "family": "metallic compounds on III–V and II–VI semiconductors", "design": {"semiconductor": "InAlAs2", "face": "(001)", "contact": "Ca5Au3"}, "name": "Ca₅Au₃ on InAlAs₂(001)", "semiconductor": "InAlAs2", "semiconductor_face": "(001)", "contact": "Ca5Au3", "contact_structure": "relaxed from COD 1510483", "contact_space_group": "I4/mcm", "spin": "none, so any magnetic order is left out", "terminating_element": null, "segregated_element": null, "method": "Periodic cells of alternating semiconductor and contact, each with two interfaces and its own orientation of the contact, which takes the strain. The learned potential PET-MAD chose each cell's endings and arrangement. Our DFT code then relaxed all but the semiconductor's middle in r²SCAN (PAW, 480 eV). A barrier joins r²SCAN's Fermi level to the bulk's HSE06 band edges through the electrostatic potential in that middle, with spin–orbit coupling in the valence edge. It and the interface energy are means of the cell's two interfaces. The interface energy is against the bulk semiconductor and the strained contact, whose strain energy is the learned potential's, at the chemical potentials given, which are in the middle of any range that is left free, and against the pure element for any added atoms. That with no reservoir has each cell at the potentials that favour it least, of those that the two crystals allow with the difference between the two mixed elements held as given. A relaxation has settled once its forces are under 0.12 eV/Å and the next step promises under 0.03 eV, or once they are under 0.35 eV/Å and two steps have gained under 0.03 eV.", "check_against_measurements": {"summary": "This method failed its comparison with measurements on such contacts. Against 47 published barriers of cleanly laid contacts on III–V crystals, nearly all pure metals and two on an antimony-covered face, it was 0.30 eV off (root mean square), and 0.19 eV too low on average. The difference between two contacts on one crystal was 0.22 eV off, which is worse than the 0.17 eV of predicting none, though the difference between two semiconductors under one metal did beat that. These compounds, the ordered alloys and interface energies are unchecked. So these values are this method's, and aren't known to be a real contact's.", "properties": {}}, "notes": ["arsenic's chemical potential is against its layers as r²SCAN relaxed them, which lie much further apart than in grey arsenic", "every interface is clean and at 0 K; the search lets the outer 3 to 4 Å of each crystal mix, which for a reactive metal can take up most or all of the contact, as that may be only 11 Å thick", "the search is short and can miss the lowest arrangement, and the barriers have no image lowering or band bending", "the k-mesh is shifted to leave out the zone's centre, so states at a band's very edge aren't sampled; a negative barrier means that the Fermi level lies in the band, and its size is rough", "VASP supplied the band edges' small steps from the k-mesh to the true extrema, and the spin–orbit shift", "the two mixed elements' chemical potentials differ as the energies of formation of InAs and AlAs do, or as nearly as the contact allows", "InAlAs₂ is an ordered crystal, which stands for the alloy with equal parts"], "caution": "Some of these results are doubtful; see the notes after them.", "electron_barrier_eV": 0.22, "hole_barrier_eV": 1.14, "hse06_band_gap_eV": 1.36, "interface_energy_J_per_m2": -0.96, "interface_energy_with_no_reservoir_J_per_m2": -0.42, "values_are": "means over the cells", "cells_without_a_result": 0, "barrier_standard_error_eV": 0.15, "barrier_standard_error_is": "from the difference between a cell's two interfaces", "chemical_potentials_against_the_elements_eV": {"In": -0.37, "Al": -0.85, "As": -0.37, "Ca": -0.57, "Au": -0.95}, "cells": [{"contact_face": "(101)", "contact_strains_percent": [6.5, 0.6], "area_angstrom2": 69.1, "formula": "Al16As37Au12Ca23In15", "electron_barrier_eV": 0.25, "hole_barrier_eV": 1.11, "interface_energy_J_per_m2": -0.89, "rough_electron_barriers_at_the_semiconductors_upper_and_lower_faces_from_the_field_in_its_middle_eV": [-0.02, 0.51], "k_mesh": [4, 4, 1], "largest_force_eV_per_angstrom": 0.048, "relaxation_settled": true, "thickest_mixed_layer_angstrom": 4.2, "contact_atoms": 35, "contact_atoms_over_3.6_angstrom_from_the_semiconductors": 11, "structure_from_the_learned_potential": {"lattice_angstrom": [[-8.311, 0.0, 0.0], [-4.156, -8.311, 0.0], [0.163, 2.38, 38.61]], "species": ["Au", "Au", "Au", "As", "As", "As", "Ca", "Ca", "Ca", "As", "Ca", "In", "Ca", "Ca", "In", "As", "As", "As", "As", "In", "Al", "Al", "Al", "Al", "As", "As", "As", "As", "In", "In", "In", "In", "As", "As", "As", "As", "Al", "Al", "Al", "Al", "As", "As", "As", "As", "In", "In", "In", "In", "As", "As", "As", "As", "Al", "Al", "Al", "Al", "As", "As", "As", "As", "In", "In", "In", "In", "As", "As", "As", "As", "Al", "Al", "Al", "Al", "As", "As", "As", "As", "Ca", "Ca", "Ca", "Ca", "Au", "Au", "As", "Au", "Ca", "Ca", "Ca", "Au", "Ca", "Au", "Ca", "Au", "Ca", "Ca", "Ca", "Au", "Ca", "Au", "Ca", "Au", "Ca", "Ca", "Ca"], "cartesian_positions_angstrom": [[-3.055, -4.685, -14.876], [-1.928, -0.792, -16.04], [-8.429, -7.56, -14.936], [-6.339, -3.808, -12.834], [-10.213, -7.965, -12.772], [-10.316, -3.606, -12.488], [-4.171, -1.974, -13.602], [-4.104, -5.841, -12.388], [-8.351, -5.811, -12.511], [-5.759, -7.978, -13.633], [-8.133, -1.611, -11.893], [-10.328, -7.174, -10.167], [-6.197, -4.175, -9.841], [-2.109, -4.028, -9.701], [-6.791, -8.515, -10.82], [-3.88, -2.152, -8.545], [-8.566, -2.125, -8.703], [-4.245, -6.112, -8.905], [-8.177, -6.117, -8.869], [-6.194, -1.177, -8.868], [-8.337, -4.167, -7.231], [-4.145, -4.206, -7.176], [-8.194, -8.177, -7.314], [-0.102, 0.142, -7.381], [-10.382, -4.188, -5.872], [-6.254, -4.174, -5.914], [-10.393, -8.307, -6.031], [-6.207, -8.278, -5.898], [-10.389, -6.233, -4.298], [-6.233, -6.233, -4.298], [-6.233, -2.078, -4.298], [-2.078, -2.078, -4.298], [-8.311, -6.233, -2.695], [-4.156, -6.233, -2.695], [-4.156, -2.078, -2.695], [-8.311, -2.078, -2.695], [-8.311, -4.156, -1.348], [-4.156, -4.156, -1.348], [-8.311, -8.311, -1.348], [0.0, 0.0, -1.348], [-10.389, -4.156, 0.0], [-6.233, -4.156, 0.0], [-10.389, -8.311, 0.0], [-6.233, -8.311, 0.0], [-10.389, -6.233, 1.603], [-6.233, -6.233, 1.603], [-6.233, -2.078, 1.603], [-2.078, -2.078, 1.603], [-8.311, -6.233, 3.206], [-4.156, -6.233, 3.206], [-4.156, -2.078, 3.206], [-8.311, -2.078, 3.206], [-8.311, -4.156, 4.554], [-4.156, -4.156, 4.554], [-8.311, -8.311, 4.554], [0.0, 0.0, 4.554], [-10.387, -4.133, 5.918], [-6.237, -4.156, 5.923], [-10.392, -8.345, 5.911], [-6.231, -8.321, 5.921], [-6.238, -6.24, 7.493], [-10.398, -6.242, 7.442], [-2.088, -2.067, 7.538], [-6.238, -2.093, 7.53], [-4.135, -6.211, 9.084], [-8.343, -6.299, 9.084], [-4.166, -2.091, 9.163], [-8.312, -2.081, 9.174], [-8.327, -4.254, 10.405], [-12.472, -8.232, 10.446], [-4.118, -4.181, 10.476], [-4.197, -0.013, 10.495], [-10.401, -4.195, 12.045], [-6.257, -8.271, 11.948], [-6.205, -4.24, 11.939], [-6.247, 0.01, 12.083], [-8.283, -2.125, 12.55], [-8.341, -6.213, 13.028], [-4.117, -6.222, 13.143], [-4.131, -2.107, 13.046], [-6.623, -3.62, 14.732], [-1.321, -0.482, 14.599], [-9.364, -6.295, 15.756], [-3.687, -1.197, 16.002], [-6.707, -0.528, 15.359], [-6.353, -6.698, 16.438], [-9.539, -3.301, 15.847], [-11.725, -5.846, 17.046], [-5.198, -3.411, 17.317], [-2.141, -0.935, 18.377], [-5.089, 0.638, 18.311], [-7.949, -4.623, 18.036], [-4.624, -6.878, 19.761], [-10.623, -3.982, 19.288], [-7.576, -1.997, 19.726], [-5.083, -3.877, 20.43], [-3.259, -1.011, 21.14], [-6.14, 0.503, 21.182], [-7.837, -5.531, 20.828], [-9.181, -3.113, 21.93], [-2.978, -5.317, 23.017], [-5.884, -3.108, 23.217], [-8.532, -0.638, 23.56]]}, "structure_relaxed_in_r2scan": {"lattice_angstrom": [[-8.311, 0.0, 0.0], [-4.156, -8.311, 0.0], [0.033, 2.568, 38.687]], "species": ["Au", "Au", "Au", "As", "As", "As", "Ca", "Ca", "Ca", "As", "Ca", "In", "Ca", "Ca", "In", "As", "As", "As", "As", "In", "Al", "Al", "Al", "Al", "As", "As", "As", "As", "In", "In", "In", "In", "As", "As", "As", "As", "Al", "Al", "Al", "Al", "As", "As", "As", "As", "In", "In", "In", "In", "As", "As", "As", "As", "Al", "Al", "Al", "Al", "As", "As", "As", "As", "In", "In", "In", "In", "As", "As", "As", "As", "Al", "Al", "Al", "Al", "As", "As", "As", "As", "Ca", "Ca", "Ca", "Ca", "Au", "Au", "As", "Au", "Ca", "Ca", "Ca", "Au", "Ca", "Au", "Ca", "Au", "Ca", "Ca", "Ca", "Au", "Ca", "Au", "Ca", "Au", "Ca", "Ca", "Ca"], "cartesian_positions_angstrom": [[-2.871, -5.012, -14.951], [-1.817, -1.131, -16.31], [-8.111, -7.893, -15.006], [-6.483, -4.248, -12.916], [-9.723, -8.569, -12.935], [-10.524, -3.42, -12.704], [-4.522, -2.567, -14.314], [-4.154, -6.026, -12.404], [-8.824, -5.842, -12.743], [-5.132, -8.322, -14.042], [-8.037, -1.759, -12.047], [-10.361, -6.807, -10.15], [-6.317, -4.364, -9.859], [-2.176, -3.828, -9.861], [-7.042, -8.933, -11.849], [-3.928, -2.106, -8.493], [-8.408, -2.151, -8.745], [-4.314, -6.093, -8.73], [-8.184, -6.166, -8.666], [-6.075, -1.105, -9.43], [-8.352, -4.183, -7.208], [-4.204, -4.18, -7.15], [-8.243, -8.209, -7.242], [-0.036, 0.093, -7.394], [-10.413, -4.152, -5.861], [-6.286, -4.152, -5.854], [-10.406, -8.296, -5.962], [-6.181, -8.306, -5.896], [-10.389, -6.233, -4.298], [-6.233, -6.233, -4.298], [-6.233, -2.078, -4.298], [-2.078, -2.078, -4.298], [-8.311, -6.233, -2.695], [-4.156, -6.233, -2.695], [-4.156, -2.078, -2.695], [-8.311, -2.078, -2.695], [-8.311, -4.156, -1.348], [-4.156, -4.156, -1.348], [-8.311, -8.311, -1.348], [0.0, 0.0, -1.348], [-10.389, -4.156, 0.0], [-6.233, -4.156, 0.0], [-10.389, -8.311, 0.0], [-6.233, -8.311, 0.0], [-10.389, -6.233, 1.603], [-6.233, -6.233, 1.603], [-6.233, -2.078, 1.603], [-2.078, -2.078, 1.603], [-8.311, -6.233, 3.206], [-4.156, -6.233, 3.206], [-4.156, -2.078, 3.206], [-8.311, -2.078, 3.206], [-8.311, -4.156, 4.554], [-4.156, -4.156, 4.554], [-8.311, -8.311, 4.554], [0.0, 0.0, 4.554], [-10.388, -4.11, 5.914], [-6.238, -4.136, 5.918], [-10.391, -8.332, 5.906], [-6.232, -8.315, 5.914], [-6.235, -6.227, 7.494], [-10.392, -6.223, 7.445], [-2.087, -2.049, 7.564], [-6.24, -2.075, 7.551], [-4.135, -6.176, 9.062], [-8.337, -6.258, 9.064], [-4.171, -2.055, 9.163], [-8.313, -2.032, 9.185], [-8.328, -4.22, 10.402], [-12.469, -8.167, 10.464], [-4.119, -4.155, 10.478], [-4.198, 0.038, 10.497], [-10.395, -4.154, 12.002], [-6.262, -8.198, 11.926], [-6.205, -4.2, 11.919], [-6.238, 0.079, 12.067], [-8.26, -2.082, 12.559], [-8.314, -6.152, 13.093], [-4.123, -6.139, 13.26], [-4.118, -2.062, 13.102], [-6.653, -3.568, 14.704], [-1.394, -0.494, 14.528], [-9.29, -6.217, 15.822], [-3.759, -1.231, 16.016], [-6.765, -0.469, 15.399], [-6.272, -6.852, 16.486], [-9.551, -3.219, 15.837], [-11.71, -5.923, 17.002], [-5.199, -3.511, 17.277], [-1.984, -1.106, 18.307], [-5.049, 0.533, 18.279], [-7.957, -4.69, 17.935], [-4.522, -6.989, 19.719], [-10.58, -4.098, 19.24], [-7.53, -2.108, 19.753], [-5.068, -3.974, 20.339], [-3.13, -1.154, 21.061], [-6.026, 0.299, 21.219], [-7.821, -5.613, 20.76], [-9.113, -3.213, 21.945], [-2.723, -5.404, 22.974], [-5.907, -3.297, 23.187], [-8.5, -0.603, 23.539]]}}, {"contact_face": "(001)", "contact_strains_percent": [6.5, 6.5], "area_angstrom2": 69.1, "formula": "Al16As36Au14Ca30In16", "electron_barrier_eV": 0.2, "hole_barrier_eV": 1.16, "interface_energy_J_per_m2": -1.02, "rough_electron_barriers_at_the_semiconductors_upper_and_lower_faces_from_the_field_in_its_middle_eV": [0.33, 0.07], "k_mesh": [4, 4, 1], "largest_force_eV_per_angstrom": 0.062, "relaxation_settled": true, "thickest_mixed_layer_angstrom": 4.4, "contact_atoms": 44, "contact_atoms_over_3.6_angstrom_from_the_semiconductors": 23, "structure_from_the_learned_potential": {"lattice_angstrom": [[8.311, 0.0, 0.0], [0.0, 8.311, 0.0], [-2.153, 1.911, 42.443]], "species": ["Ca", "Ca", "Ca", "Ca", "Au", "Au", "As", "As", "As", "As", "Ca", "Ca", "Ca", "Ca", "In", "Ca", "In", "In", "As", "As", "As", "As", "In", "Al", "Al", "Al", "Al", "As", "As", "As", "As", "In", "In", "In", "In", "As", "As", "As", "As", "Al", "Al", "Al", "Al", "As", "As", "As", "As", "In", "In", "In", "In", "As", "As", "As", "As", "Al", "Al", "Al", "Al", "As", "As", "As", "As", "In", "In", "In", "In", "As", "As", "As", "As", "Ca", "Al", "Al", "Al", "Al", "As", "As", "As", "Ca", "Ca", "Ca", "Ca", "As", "Au", "Au", "Ca", "Ca", "Ca", "Ca", "Ca", "Au", "Au", "Ca", "Au", "Au", "Ca", "Ca", "Ca", "Ca", "Au", "Au", "Ca", "Ca", "Ca", "Ca", "Ca", "Au", "Au", "Ca", "Au", "Au"], "cartesian_positions_angstrom": [[5.498, 7.192, -15.363], [7.137, 2.777, -15.442], [1.95, 5.56, -15.522], [2.643, 1.711, -15.445], [8.39, -0.116, -14.75], [4.522, 4.019, -14.733], [2.704, 7.728, -13.749], [2.193, 3.568, -12.917], [6.493, 7.802, -12.578], [6.35, 3.569, -12.587], [8.39, 5.636, -12.599], [4.284, 5.713, -12.245], [4.307, 1.503, -12.116], [0.22, 1.532, -12.118], [1.952, 6.957, -10.525], [2.044, 4.071, -9.738], [6.295, 7.83, -9.829], [6.323, 4.094, -9.868], [4.383, 2.181, -8.777], [-0.024, 6.145, -8.69], [8.127, 2.169, -8.708], [4.132, 6.154, -8.852], [2.098, 0.998, -9.192], [-0.032, -0.043, -7.284], [-0.041, 4.161, -7.178], [4.244, 8.27, -7.365], [4.191, 4.18, -7.264], [6.237, -0.014, -5.909], [6.211, 4.166, -5.87], [2.118, 0.015, -5.971], [2.093, 4.156, -5.917], [6.233, 6.233, -4.298], [6.233, 2.078, -4.298], [2.078, 6.233, -4.298], [2.078, 2.078, -4.298], [0.0, 6.233, -2.695], [0.0, 2.078, -2.695], [4.156, 6.233, -2.695], [4.156, 2.078, -2.695], [0.0, 0.0, -1.348], [0.0, 4.156, -1.348], [4.156, 8.311, -1.348], [4.156, 4.156, -1.348], [6.233, 0.0, 0.0], [6.233, 4.156, 0.0], [2.078, 0.0, 0.0], [2.078, 4.156, 0.0], [6.233, 6.233, 1.603], [6.233, 2.078, 1.603], [2.078, 6.233, 1.603], [2.078, 2.078, 1.603], [0.0, 6.233, 3.206], [0.0, 2.078, 3.206], [4.156, 6.233, 3.206], [4.156, 2.078, 3.206], [0.0, 0.0, 4.554], [0.0, 4.156, 4.554], [4.156, 8.311, 4.554], [4.156, 4.156, 4.554], [6.233, -0.009, 5.926], [6.233, 4.148, 5.927], [2.077, -0.002, 5.94], [2.077, 4.146, 5.955], [6.223, 6.213, 7.479], [6.225, 2.082, 7.476], [2.071, 6.245, 7.528], [2.07, 2.054, 7.545], [4.18, 6.232, 9.194], [8.272, 6.247, 9.191], [4.195, 2.035, 9.197], [8.257, 2.049, 9.196], [6.216, 8.257, 10.323], [0.895, -0.0, 10.271], [3.238, 8.295, 10.28], [-0.009, 4.151, 10.486], [4.146, 4.132, 10.487], [6.223, 4.15, 11.972], [2.069, 4.118, 11.969], [2.01, 0.024, 12.657], [8.221, 2.081, 12.934], [4.176, 1.988, 12.934], [8.349, 6.251, 12.97], [4.062, 6.195, 12.958], [6.198, 8.214, 13.32], [2.117, 6.16, 15.386], [6.269, 2.174, 15.395], [0.778, 0.542, 16.171], [5.001, 7.759, 16.159], [3.527, 3.556, 16.355], [7.695, 4.701, 16.365], [2.187, 6.246, 18.335], [3.236, 1.004, 18.214], [5.244, 5.194, 18.277], [6.328, 2.072, 18.361], [1.092, 3.107, 18.277], [7.398, 7.294, 18.223], [0.82, 0.688, 20.128], [4.974, 7.604, 20.13], [3.512, 3.43, 20.156], [7.692, 4.89, 20.146], [2.188, 6.227, 21.567], [6.31, 2.051, 21.593], [7.705, 7.56, 23.018], [0.787, 3.43, 23.009], [3.535, 0.709, 23.023], [4.997, 4.856, 23.005], [6.288, 1.996, 24.811], [7.351, 5.156, 24.857], [1.126, 1.005, 24.838], [2.294, 6.192, 24.78], [5.311, 7.294, 25.014], [3.197, 3.154, 24.909]]}, "structure_relaxed_in_r2scan": {"lattice_angstrom": [[8.311, 0.0, 0.0], [0.0, 8.311, 0.0], [-2.338, 2.228, 42.887]], "species": ["Ca", "Ca", "Ca", "Ca", "Au", "Au", "As", "As", "As", "As", "Ca", "Ca", "Ca", "Ca", "In", "Ca", "In", "In", "As", "As", "As", "As", "In", "Al", "Al", "Al", "Al", "As", "As", "As", "As", "In", "In", "In", "In", "As", "As", "As", "As", "Al", "Al", "Al", "Al", "As", "As", "As", "As", "In", "In", "In", "In", "As", "As", "As", "As", "Al", "Al", "Al", "Al", "As", "As", "As", "As", "In", "In", "In", "In", "As", "As", "As", "As", "Ca", "Al", "Al", "Al", "Al", "As", "As", "As", "Ca", "Ca", "Ca", "Ca", "As", "Au", "Au", "Ca", "Ca", "Ca", "Ca", "Ca", "Au", "Au", "Ca", "Au", "Au", "Ca", "Ca", "Ca", "Ca", "Au", "Au", "Ca", "Ca", "Ca", "Ca", "Ca", "Au", "Au", "Ca", "Au", "Au"], "cartesian_positions_angstrom": [[5.588, 6.769, -15.656], [7.063, 2.386, -15.946], [1.918, 5.335, -16.062], [2.722, 1.23, -15.937], [8.432, -0.517, -15.228], [4.427, 3.716, -15.153], [2.642, 7.294, -13.97], [2.191, 3.044, -12.272], [6.436, 7.172, -12.439], [6.345, 2.964, -13.085], [8.429, 5.114, -12.856], [4.255, 5.144, -12.547], [4.357, 0.951, -12.457], [0.157, 0.969, -12.711], [1.922, 6.951, -10.84], [2.012, 4.288, -9.546], [6.329, 6.024, -10.022], [6.334, 3.159, -10.334], [4.261, 2.158, -8.738], [0.126, 6.326, -8.512], [8.26, 2.164, -8.642], [4.038, 6.339, -8.715], [2.072, 1.33, -10.09], [-0.016, 0.079, -7.218], [-0.043, 4.246, -7.165], [4.178, 8.381, -7.308], [4.202, 4.254, -7.275], [6.216, 0.013, -5.895], [6.206, 4.161, -5.878], [2.1, 0.038, -5.916], [2.103, 4.16, -5.913], [6.233, 6.233, -4.298], [6.233, 2.078, -4.298], [2.078, 6.233, -4.298], [2.078, 2.078, -4.298], [0.0, 6.233, -2.695], [0.0, 2.078, -2.695], [4.156, 6.233, -2.695], [4.156, 2.078, -2.695], [0.0, 0.0, -1.348], [0.0, 4.156, -1.348], [4.156, 8.311, -1.348], [4.156, 4.156, -1.348], [6.233, 0.0, 0.0], [6.233, 4.156, 0.0], [2.078, 0.0, 0.0], [2.078, 4.156, 0.0], [6.233, 6.233, 1.603], [6.233, 2.078, 1.603], [2.078, 6.233, 1.603], [2.078, 2.078, 1.603], [0.0, 6.233, 3.206], [0.0, 2.078, 3.206], [4.156, 6.233, 3.206], [4.156, 2.078, 3.206], [0.0, 0.0, 4.554], [0.0, 4.156, 4.554], [4.156, 8.311, 4.554], [4.156, 4.156, 4.554], [6.248, 0.026, 5.918], [6.245, 4.086, 5.916], [2.092, 0.065, 5.923], [2.09, 4.113, 5.848], [6.319, 6.204, 7.433], [6.298, 2.054, 7.62], [2.168, 6.21, 7.375], [2.182, 2.14, 7.589], [4.21, 6.204, 9.026], [8.45, 6.273, 9.035], [4.232, 1.991, 9.265], [8.422, 2.106, 9.208], [6.373, 7.343, 10.912], [0.887, 0.007, 10.421], [3.468, 8.141, 10.53], [0.149, 4.255, 10.492], [4.242, 4.187, 10.467], [6.36, 4.331, 11.99], [2.223, 4.234, 12.024], [2.413, 0.526, 14.446], [8.509, 1.933, 12.899], [4.462, 1.786, 12.823], [8.945, 6.69, 13.114], [4.199, 6.324, 13.276], [6.525, 8.101, 14.014], [2.096, 6.009, 15.582], [6.107, 2.351, 15.438], [0.215, 0.524, 16.303], [4.567, 7.955, 16.324], [3.084, 3.245, 16.198], [7.367, 4.943, 16.299], [1.88, 6.184, 18.44], [2.871, 1.033, 18.406], [4.882, 5.212, 18.29], [5.976, 2.246, 18.395], [0.716, 3.137, 18.318], [7.038, 7.302, 18.363], [0.417, 0.726, 20.154], [4.657, 7.65, 20.161], [3.207, 3.436, 20.205], [7.387, 4.895, 20.184], [1.874, 6.167, 21.634], [5.979, 2.11, 21.625], [7.517, 7.544, 23.089], [0.543, 3.467, 23.067], [3.304, 0.655, 23.093], [4.756, 4.813, 23.066], [6.035, 1.98, 24.812], [7.168, 5.146, 24.949], [0.919, 1.032, 24.864], [2.064, 6.16, 24.822], [5.066, 7.244, 25.011], [2.971, 3.101, 24.942]]}}], "notes_on_the_results": {"notes": ["in cells 1 and 2 the two interfaces together are rich in the semiconductor's anions, as the search could choose among a face's endings and add atoms; a real contact with fewer to draw on could have another barrier", "at electron barriers under 0.08 eV the Fermi level is inside r²SCAN's own conduction band, whose electrons may hold the barrier up", "in all of its cells the two crystals have mixed, so the interface isn't abrupt: the barrier there is that of the mixed layer found, and not of the contact's own crystal and face, and the interface energy includes the heat of that reaction, as far as this thin cell and short search let it go", "the search could add or remove atoms at the chemical potentials given, as if from a reservoir, and the interface energy includes what that gained; had the two crystals been their only source, with pure elements left over or the alloy's proportions shifted, the same cells would give −0.42 J/m², or less if those elements reacted in turn", "along (001) this ordered alloy is a stack of pure planes, and the search tried only three of each face's four endings, so which parent compound's layer meets the contact, and a surplus of up to a plane, may come from that limit or from only a slight preference"]}, "run_times": ["structure search with the learned potential PET-MAD, 2 runs (103 to 112 atoms): 532 to 592 s each on 16 vCPUs (AMD EPYC).", "r²SCAN relaxation in our DFT code, 2 runs (103 to 112 atoms): 366 to 673 s each on 16 vCPUs (Intel Xeon).", "r²SCAN single point in our DFT code (103 atoms): 877 s on 16 vCPUs (AMD EPYC).", "r²SCAN single point in our DFT code (112 atoms): 203 s on 16 vCPUs (Intel Xeon)."]}